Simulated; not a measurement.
{"formula": "Ta3O6N", "space_group": "Cm", "property": "band gap under pressure", "method": {"name": "r²SCAN, from cells of slightly less and more volume with the shape and atoms relaxed, at 0 K", "program": "dft", "known_error": "In our tests of r²SCAN on nine mostly stiff crystals without moments, the gap's dE/d ln V was on average 1.0 eV from the measured one and its dE/dP 7 meV per GPa, though a soft crystal's error per GPa can be many times that."}, "notes": ["The slopes leave out spin–orbit coupling, which can change them.", "The remaining notes are on the crystal's structure and ground state.", "The gap in r²SCAN is typically 20 to 30% too narrow, by our tests."], "structure": {"cell": {"a": 20.724, "b": 3.855, "c": 11.924, "beta": 120}, "sites": [["Ta", "2a", 0, 0, 0], ["Ta", "2a", 0.0238, 0, 0.7457], ["Ta", "2a", 0.1027, 0, 0.3717], ["Ta", "2a", 0.2098, 0, 0.7411], ["Ta", "2a", 0.6284, 0, 0.0036], ["Ta", "2a", 0.7354, 0, 0.3705], ["Ta", "2a", 0.8113, 0, 0.0002], ["Ta", "2a", 0.8391, 0, 0.7391], ["Ta", "2a", 0.9199, 0, 0.373], ["O", "2a", 0.0184, 0, 0.3846], ["O", "2a", 0.0474, 0, 0.1844], ["O", "2a", 0.1269, 0, 0.7587], ["O", "2a", 0.1661, 0, 0.5629], ["O", "2a", 0.2104, 0, 0.37], ["O", "2a", 0.2946, 0, 0.9596], ["O", "2a", 0.3216, 0, 0.7477], ["O", "2a", 0.4187, 0, 0.3721], ["O", "2a", 0.5175, 0, 0.0019], ["O", "2a", 0.5477, 0, 0.7915], ["O", "2a", 0.6287, 0, 0.3742], ["O", "2a", 0.6715, 0, 0.1816], ["O", "2a", 0.7153, 0, 0.9959], ["O", "2a", 0.7904, 0, 0.559], ["O", "2a", 0.8199, 0, 0.3586], ["O", "2a", 0.8718, 0, 0.1776], ["O", "2a", 0.8957, 0, 0.9591], ["O", "2a", 0.9689, 0, 0.5671], ["N", "2a", 0.0923, 0, 0.969], ["N", "2a", 0.7481, 0, 0.7832], ["N", "2a", 0.9438, 0, 0.7915]], "relaxed_in": "r²SCAN", "starting_structure": "a calculated one from the Materials Project"}, "values": {"gap_slope_with_pressure_meV_per_GPa": 9.3, "gap_slope_with_log_volume_eV": -1.99, "least_direct_gap_slope_with_log_volume_eV": -2.36, "hydrostatic_bulk_modulus_GPa": 215}, "ground_state": {"method": "r²SCAN", "program": "dft", "energy_above_hull_meV_per_atom": 9, "band_gap_eV": 2.51, "band_gap_with_spin_orbit_eV": 2.49, "magnetic_order": "none"}, "notes_on_the_results": {"notes": ["With 2% less and more volume (steps of 0.02 in ln V), and the shape and atoms relaxed, the pressure changes by +4.35 and −4.24 GPa, which is a bulk modulus of 215 GPa. Each 1% of volume changes a by 0.35%, b by 0.31% and c by 0.36%, and the angles too.", "The r²SCAN gap changes by +39 meV when squeezed and by −40 meV when stretched, so dE/d ln V is −1.99 eV and dE/dP is 9.3 meV per GPa.", "The least direct gap changes by +48 meV when squeezed and by −46 meV when stretched, so its dE/d ln V is −2.36 eV and its dE/dP is 11.0 meV per GPa."]}, "run_times": {"this_property": ["r²SCAN relaxation in a fixed cell, 7 runs (30 atoms, 96 k-points): from 64 s (5 steps) to 1.7 min (8 steps) on 16 vCPUs (AMD EPYC), summing to 9.3 min.", "r²SCAN single point with band energies, 3 runs (30 atoms, 24 k-points, bands at 30 k-points): 16 to 30 s each on 16 vCPUs (AMD EPYC), summing to 63 s.", "Together these used 2.8 vCPU-hours."]}}